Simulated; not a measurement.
{"step": "AlH2(dmap)* → AlH(dmap)* + H*", "abbreviations": {"dmap": "1-dimethylamino-2-propoxide, C5H12NO"}, "face": "NiAl(110)", "about": "Part of a network of reactions for the thermal atomic layer deposition of NiAl on itself. The slab was cut from the crystal at rev-vdW-DF2's lattice (a = 2.881 Å), and is 6.2 Å thick, with its lowest 50% of atoms held and Al and Ni outermost. In rev-vdW-DF2 it had the lowest surface energy of 8 endings of 5 low-index faces that aren't polar, each in its smallest cell, at chemical potentials midway between those of the film's equilibria with its two neighbouring solids. In rev-vdW-DF2's tests of this slab with Cl, CO and an adatom, a finer k-mesh than the energies' moved an energy of adsorption by up to 0.02 eV (1.2%), a wider cell (where the site was the same) by 0.01 eV (1.1%), and more held layers by 0.04 eV (2.9%), where the percentages are of those energies' mean size.", "method": "Plane-wave PAW DFT in our DFT code. rev-vdW-DF2 made the structures and vibrations, from starts that learned potentials proposed, and r²SCAN+rVV10, optB88-vdW and RPBE are single points on those structures. optB88-vdW is close kin to rev-vdW-DF2, so their agreement shows little, and RPBE has no dispersion, so it binds large fragments too weakly. A star marks what is adsorbed. Each fragment is alone in its cell on a clean face, where a film that grows is crowded and rough. Energies are electronic, with no zero-point energy unless they say so. The slab is Al32Ni32, with its lowest 32 atoms held, in a cell of 0.94 nm² by 25 Å, with a dipole correction. Its k-mesh is 2×2 shifted for structures and 3×3 for energies, which are extrapolated from a Gaussian smearing of 0.2 eV. Each energy had a search for lower electronic states. rev-vdW-DF2's also tested for a magnet, and the other methods have spin only where it found one. Wavenumbers are with the slab held still, so by the reduced mass the stretch of a bond to one of its atoms is too low, by up to about half where that atom is much the lighter. Reactants and products are each at their lowest found, and apart, from runs that aren't among those timed here. Free molecules and solids were relaxed in rev-vdW-DF2 too, in cells and meshes of their own, and each method has one cutoff for them and the slab. Atoms count as bonded within 1.22 times the sum of their covalent radii plus 0.1 Å, and hollows of different stacking aren't told apart.", "search": "The learned potential PET-MAD began 18 scans and 40 guesses with the bonds half made, and refined the lowest, which it also tried at 24 other places. Another learned potential climbed from 32 copies of the lowest tops. DFT tried 3 of the lowest paths, and a lower one may exist. Moves between sites and conformers are taken to be faster than the step. One calculator jumped between all these structures, which is the likely cause of any warning on its trajectory's energy.", "known_errors": ["Against 15 barriers of small molecules on Ru, Rh, Ir and NiAl, derived from measurements (three are those of functionals that match molecular beams, one of them RPBE), the mean absolute error was 0.41 eV (46% of the mean size) in rev-vdW-DF2, 0.50 (55%) in r²SCAN+rVV10, 0.35 (39%) in optB88-vdW and 0.16 (18%) in RPBE. On average rev-vdW-DF2 put the 7 from the gas 0.56 eV (77%) too low, the 5 splittings on the surface 0.29 eV (31%) too low and the 3 recombinations 0.28 eV (22%) too high. In rev-vdW-DF2, 29 differences between them of over 0.2 eV (0.87 on average) were 58% off, and 86% had the right sign. So rev-vdW-DF2 missed our pass mark (0.2 eV and 25%, with differences under 50% off and 85% right in sign). RPBE met it. Trends between faces are barely tested. No measured case had a halogen, a precursor or a large ligand, or was on Mo or a silicide.", "In all 26 whole reactions that were checked against tabulated enthalpies (of metal halides, carbonyls and RuO₄), all four methods put the way from the gaseous precursor to the film too far uphill, by a mean 1.6 to 1.9 eV a molecule (47% to 57% of the mean size). Their spread doesn't show this error, and how it's shared among the steps is unknown.", "A random 162 steps were searched again on PET-MAD alone, about three times as hard and from another seed. In rev-vdW-DF2 its top was over 0.1 eV lower (about 14% of a typical barrier) in 24, and that much higher in 11. Only 10 of the lower ones were converged saddles that lead to the products, and those were at most 0.5 eV lower.", "As a test of the program alone, VASP made r²SCAN+rVV10 single points on the same structures for 1099 steps of smaller fragments without spin. Its barriers differed from our DFT code's by a mean 0.004 eV (0.6% of their mean size), and by at most 0.03."], "outcome": "The top is a saddle that was converged on DFT's forces, with a negative curvature along its mode. DFT relaxations from its two sides gave the structures before and after it. Those could stop at 0.05 eV/Å, so either may be a shelf and no true minimum.", "top_above_the_reactants_eV": {"rev-vdW-DF2": 0.08, "r²SCAN+rVV10": -0.08, "optB88-vdW": 0.18, "RPBE": 0.14, "range": "0.26 eV, 217% of their mean size (0.26 eV without RPBE)"}, "top_above_the_free_molecule_eV": {"rev-vdW-DF2": -2.09, "r²SCAN+rVV10": -2.59, "optB88-vdW": -1.99, "RPBE": -0.76, "range": "1.83 eV, 99% of their mean size (0.60 eV without RPBE)", "signs": "agree"}, "reaction_energy_eV": {"rev-vdW-DF2": -0.23, "r²SCAN+rVV10": -0.28, "optB88-vdW": -0.21, "RPBE": -0.25, "range": "0.07 eV, 29% of their mean size (0.07 eV without RPBE)", "signs": "agree"}, "rates": {"about": "By transition-state theory, at kT/h over the highest in free energy of the top and the two sides, with no tunnelling, diffusion or count of equivalent paths. Where two fragments meet, a constant is per site, and is to be multiplied by both coverages. The adsorbate's atoms vibrate harmonically on a rigid slab, with imaginary modes and those under 50 cm⁻¹ raised to that, which understates the entropy of what is loosely bound.", "°C": [200, 300, 400], "forward": {"rev-vdW-DF2_zero_point_change_to_the_top_eV": -0.03, "rev-vdW-DF2_prefactor_over_the_top_at_300_°C_per_s": "2.7e+12", "log10_rate_constant_per_s": {"rev-vdW-DF2": [11.8, 12.0, 12.1], "r²SCAN+rVV10": [13.0, 13.1, 13.1], "optB88-vdW": [10.8, 11.1, 11.3], "RPBE": [11.2, 11.5, 11.6], "range": [2.2, 2.0, 1.8], "range_without_RPBE": [2.2, 2.0, 1.8]}}, "backward": {"rev-vdW-DF2_zero_point_change_to_the_top_eV": -0.02, "rev-vdW-DF2_prefactor_over_the_top_at_300_°C_per_s": "4.0e+12", "log10_rate_constant_per_s": {"rev-vdW-DF2": [9.4, 10.0, 10.4], "r²SCAN+rVV10": [10.1, 10.7, 11.1], "optB88-vdW": [8.6, 9.4, 9.9], "RPBE": [8.6, 9.3, 9.8], "range": [1.5, 1.4, 1.3], "range_without_RPBE": [1.5, 1.3, 1.2]}}, "from_the_gas": {"about": "Of an ideal gas that is trapped at every collision, and then either leaves or takes this step, on 15 sites a nm².", "collisions_per_site_and_s_at_10_Pa": [7100.0, 6400.0, 5900.0], "log10_chance_per_collision": {"rev-vdW-DF2": [0.0, 0.0, 0.0], "r²SCAN+rVV10": [0.0, 0.0, 0.0], "optB88-vdW": [0.0, 0.0, 0.0], "RPBE": [0.0, -0.1, -0.4], "range": [0.0, 0.1, 0.4], "range_without_RPBE": [0.0, 0.0, 0.0]}}}, "in_rev-vdW-DF2": {"apart": {"AlH2(dmap)*": "Al to 2 Al and 2 Ni; O to 1 Al; H to 1 Ni", "AlH(dmap)*": "Al to 2 Al and 1 Ni; O to 1 Al", "H*": "H to 1 Al and 2 Ni"}, "along_the_path": {"before": {"eV_against_the_top_on_the_structures_mesh": -0.01, "parting_Al1–H21_Å": 1.91, "bonded": "Al to 2 Al and 2 Ni; O to 1 Al; H to 1 Ni (×2)"}, "top": {"eV_against_the_top_on_the_structures_mesh": 0.0, "parting_Al1–H21_Å": 2.4, "bonded": "Al to 2 Al and 2 Ni; O to 1 Al; H to 1 Al and 1 Ni; H to 1 Ni"}, "after": {"eV_against_the_top_on_the_structures_mesh": -0.11, "parting_Al1–H21_Å": 3.02, "bonded": "Al to 2 Al and 2 Ni; O to 1 Al; H to 1 Al and 2 Ni; H to 1 Ni"}}, "at_the_top": {"bonds_to_the_slab_Å": {"Al1–Ni(s)": [2.33, 2.34], "Al1–Al(s)": [2.71, 2.73], "O8–Al(s)": [1.99], "H21–Ni(s)": [1.55], "H21–Al(s)": [2.01], "H22–Ni(s)": [1.58]}, "own_bonds_Å": {"C2–C6": 1.52, "Al1–O8": 1.84, "C6–O8": 1.43, "C6–C9": 1.53, "Al1–N12": 2.05, "C9–N12": 1.5, "N12–C13": 1.49, "N12–C17": 1.49, "Al1–H22": 1.81}, "bader_charge_e": -0.01, "bader_charges_e": {"Al1": 1.86, "C2": 0.02, "C6": 0.49, "O8": -1.41, "C9": 0.27, "N12": -1.13, "C13": 0.29, "C17": 0.27}, "work_function_eV": {"clean": 4.89, "with_it": 2.44}, "d_band_centre_of_the_bonded_atoms_when_clean_eV": -1.53, "largest_move_of_a_slab_atom_Å": 0.21, "wavenumbers_cm-1": "120i 59 60 70 128 135 148 166 203 240 248 261 284 297 315 372 406 412 432 482 499 526 543 610 812 851 901 918 962 966 995 1053 1073 1084 1110 1160 1174 1223 1257 1284 1316 1339 1357 1394 1413 1424 1428 1432 1441 1443 1452 1453 1494 1622 2847 2920 2923 2929 2935 2993 3002 3005 3008 3009 3035 3045", "structure_Å": "Al1 0.00 0.00 1.67; C2 -2.63 2.43 3.66; H3 -3.34 1.62 3.89; H4 -3.07 3.06 2.86; H5 -2.49 3.06 4.55; C6 -1.31 1.86 3.18; H7 -0.63 2.70 2.90; O8 -1.50 1.00 2.06; C9 -0.65 0.97 4.23; H10 -1.38 0.21 4.54; H11 -0.32 1.53 5.12; N12 0.53 0.24 3.64; C13 0.74 -1.08 4.29; H14 0.97 -0.94 5.36; H15 -0.16 -1.69 4.17; H16 1.59 -1.58 3.79; C17 1.77 1.06 3.75; H18 2.04 1.17 4.82; H19 1.61 2.04 3.30; H20 2.58 0.56 3.21; H21 0.85 2.18 1.12; H22 -0.93 -1.55 1.55; Al(s) -1.83 1.25 0.11; Al(s) 1.74 -1.22 -0.05; Ni(s) 0.92 1.22 -0.09; Ni(s) -0.90 -1.34 -0.02; Al(s) -0.05 3.54 -0.05"}}, "notes": ["No barrier was sought between the gas and its adsorbed state.", "In r²SCAN+rVV10 the top lies below the reactants or the products, so the barrier is only the rise to the higher of those."], "run_times": ["a search for a fragment's poses with the learned potential PET-MAD (86 atoms): 1,056 s on 16 vCPUs (AMD EPYC).", "a search for a step's saddles with the learned potential PET-MAD (86 atoms): 1,425 s on 16 vCPUs (AMD EPYC).", "rev-vdW-DF2 search for a saddle and its ends in our DFT code, with the learned potential PET-MAD choosing the steps (86 atoms): 747 s on 16 vCPUs (AMD EPYC).", "rev-vdW-DF2 relaxation of a slab in our DFT code (64 atoms): 23 s on 16 vCPUs (AMD EPYC).", "rev-vdW-DF2 single point on a slab in our DFT code, with a search for lower electronic states, 3 runs (64 to 86 atoms): 12 to 265 s each on 16 vCPUs (AMD EPYC).", "r²SCAN+rVV10 single point on a slab in our DFT code, with a search for lower electronic states, 2 runs (64 to 86 atoms): 68 to 140 s each on 16 vCPUs (AMD EPYC).", "optB88-vdW single point on a slab in our DFT code, with a search for lower electronic states, 2 runs (64 to 86 atoms): 25 to 46 s each on 16 vCPUs (AMD EPYC, Intel Xeon).", "RPBE single point on a slab in our DFT code, with a search for lower electronic states, 2 runs (64 to 86 atoms): 17 to 48 s each on 16 vCPUs (AMD EPYC).", "searches for saddles and their ends with a learned potential, and not DFT (86 atoms): 26 s on one shared H100.", "rev-vdW-DF2 force constants of an adsorbate by finite differences in our DFT code, 4 runs (86 atoms): 375 to 634 s each on 16 vCPUs (AMD EPYC, Intel Xeon)."]}